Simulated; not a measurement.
{"formula": "AgC6F5", "space_group": "Cmcm", "property": "point defect", "of": {"defect": "interstitial H"}, "method": {"name": "DD-RSH-CAM supercell at one k-point, with the atoms held where r²SCAN+rVV10 left them after a search in PBEsol, and corrected for its size", "program": "VASP 6.6.1, with our DFT code for the band gap and the permittivities, and pydefect 0.10.1 for the correction", "known_error": "Hydrogen's levels were 0.13 eV from measured ones on average in eight semiconductors, though in wide gaps it came out deep where a shallow state is also seen."}, "notes": ["Charges from +1 to −1 were calculated, in a supercell of 96 atoms whose images lie 11.0 Å apart. There, at one mean-value k-point, away from Γ, VASP relaxed 13 defect structures with PBEsol, and then, with r²SCAN+rVV10, the best at each charge that the defect held. A relaxation stops, often at its first step in the second functional, once it is predicted to gain under 4 meV more in the first or 8 meV in the second, and that gain is counted. One that runs out of steps may have up to 50 meV left. The size correction (after Kumagai and Oba) uses a static permittivity of 3.0 to 4.1 by axis.", "Only its likeliest places were calculated, so a lower one may have been missed. Only the nearest neighbours are listed, so longer bonds may be left out.", "In our tests on seven alkali halides, DD-RSH-CAM's gap was within 0.45 eV of the measured one in five, and 0.8 and 1.3 eV too wide in the two fluorides. So this gap may be too wide, and levels may lie nearer one edge or both than is given.", "The remaining notes are on the crystal's structure and ground state.", "r²SCAN+rVV10 puts Cu's and Ag's filled d levels too high, so such a compound's gap is typically 1 to 2 eV too narrow, and can close."], "caution": "Some of these results are doubtful; see the notes after them.", "structure": {"cell": {"a": 9.677, "b": 11.279, "c": 5.517}, "sites": [["Ag", "4a", 0, 0, 0], ["C", "4c", 0, 0.1503, 0.25], ["C", "4c", 0, 0.4008, 0.25], ["C", "8g", 0.1216, 0.2168, 0.25], ["C", "8g", 0.1239, 0.3393, 0.25], ["F", "4c", 0, 0.5186, 0.25], ["F", "8g", 0.2429, 0.3996, 0.25], ["F", "8g", 0.245, 0.1619, 0.25]], "relaxed_in": "r²SCAN+rVV10", "starting_structure": "a measured one from the Crystallography Open Database"}, "values": {"host_band_gap_eV": 5.83, "stable_charges": [1, 0, -1], "transition_levels": [{"charges": "+1/0", "above_valence_band_eV": 0.72, "below_conduction_band_eV": 5.12}, {"charges": "0/-1", "above_valence_band_eV": 3.91, "below_conduction_band_eV": 1.93}]}, "ground_state": {"method": "r²SCAN+rVV10", "program": "our DFT code", "energy_above_hull_meV_per_atom": 391, "magnetic_order": "none"}, "notes_on_the_results": {"notes": ["VASP then ran DD-RSH-CAM on three of the defect's structures and on the perfect cell, with the atoms held. Those are the states that were stable in r²SCAN or might become so, and the hybrid hasn't tested any other charge. The valence-band top is the perfect cell's highest level, moved by r²SCAN's step from its k-point to the true top, and the gap of 5.8 eV is DD-RSH-CAM's by our DFT code. DD-RSH-CAM's share of exact exchange falls from 100% at short range to 33% at long range, which is the inverse of the crystal's electronic permittivity, and is half way between at 0.4 Å.", "As the Fermi level rises through the gap, the defect's charge goes from +1 to 0, then −1. (+1/0) lies 0.72 eV above the valence-band top and 5.12 eV below the conduction-band bottom. (0/−1) lies 3.91 eV above the valence-band top and 1.93 eV below the conduction-band bottom.", "Counting from the valence-band top, the study from r²SCAN+rVV10's energies, in HSE06's gap of 4.0 eV, has (+1/0) at 0.46 eV; (0/−1) at 2.45 eV. That puts (+1/0) 3.53 eV and (0/−1) 1.55 eV below HSE06's conduction-band bottom.", "At a charge of +1, it has 2 Ag at 1.70 Å. At a charge of 0, with one unpaired electron and 78% of the atoms' spin on five C, it has 1 C at 1.10 Å. At a charge of −1, it has 1 C at 1.08 Å.", "At a charge of −1, DD-RSH-CAM leaves a force of 1.0 eV/Å, net of any in the perfect cell, on an atom, so that state might gain up to some tenths of an eV by relaxing."]}, "run_times": {"this_property": ["Our DFT code, r²SCAN DFPT permittivity and Born charges with their ground state (24 atoms, 32 k-points, further k-points of its own for the field's response): 15 s on 16 vCPUs (AMD EPYC).", "Our DFT code, RPA@r²SCAN dielectric matrix at one q-point with its ground state (24 atoms, 2 k-points, 1,256 empty bands, 150 eV screening cutoff): 26 s on 16 vCPUs (AMD EPYC).", "Our DFT code, DD-RSH-CAM single point (24 atoms, 16 k-points): 43 s on 16 vCPUs (AMD EPYC).", "Our DFT code, DD-RSH-CAM's screened stand-in single point with band energies (24 atoms, 16 k-points, bands at 2 k-points): 63 s on 16 vCPUs (AMD EPYC).", "Our DFT code, r²SCAN single point, 2 runs (24 atoms): 12 s (32 k-points) and 21 s (128 k-points) on 4 vCPUs (AMD EPYC).", "Our DFT code, r²SCAN single point with band energies (24 atoms, 32 k-points, bands at 56 k-points): 11 s on 16 vCPUs (AMD EPYC).", "Our DFT code, r²SCAN single point with band energies, 2 runs (24 atoms, 32 k-points): 14 s (bands at 15 k-points) and 16 s (bands at 21 k-points) on 4 vCPUs (AMD EPYC).", "Our DFT code, HSE06 single point with band energies (24 atoms, 16 k-points, bands at 2 k-points): 45 s on 16 vCPUs (AMD EPYC).", "Our DFT code, r²SCAN single point with band energies (24 atoms, 64 k-points, bands at 4 k-points): 19 s on 4 vCPUs (AMD EPYC).", "Our DFT code, r²SCAN DFPT Γ-point phonons, permittivity and Born charges with their ground state (24 atoms, 32 k-points, further k-points of its own for the field's response): 47 s on 16 vCPUs (AMD EPYC).", "pydefect, finite-size charge corrections, 15 runs: 2 to 3 s each on 4 vCPUs (AMD EPYC), summing to 32 s.", "Its runs, timed or not, include those on the perfect crystal, and the semilocal search for the defect's structures."]}}